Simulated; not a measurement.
{"formula": "La3PtAg2", "space_group": "Cmmm", "property": "relaxed structure and formation energy", "method": {"name": "r²SCAN", "program": "dft", "known_error": "On alloys and other crystals with few anions or none in our tests, it missed measured formation enthalpies by 0.05 eV per atom and volumes by 1.5% on average. Its competing phases and elements may have used any of our builds. Put on one zero, their energies agreed within 0.13 meV per atom in nine of ten, but about one magnetic run in fifty ended in another state."}, "notes": ["A learned potential took the relaxation's first steps, and DFT finished it. No distortion of lower symmetry was looked for, except any that an order of spins or orbitals brings, so the crystal may be unstable against one.", "The values with spin–orbit coupling rest on a further run, with no atom moved. All the others leave it out.", "The hull is built from a list of measured and predicted phases of these elements, in the same method. Most of those were relaxed by a learned potential and then loosely by DFT, which in a few left the potential's cell as it was.", "In our tests the cohesive energies of 22 transition metals missed by 0.4 eV per atom on average, and a compound carries its elements' errors in proportion.", "The states at the Fermi level are averaged over about 0.1 eV.", "A label such as La1 counts that element's sites, in the structure's order.", "The formation energy is relative to double hcp La, fcc Pt and fcc Ag.", "Our list of phases has no other structure of this formula, so none was compared."], "structure": {"cell": {"a": 5.228, "b": 15.969, "c": 7.608}, "sites": [["La", "4k", 0, 0, 0.2454], ["La", "8n", 0, 0.3245, 0.2283], ["Pt", "4i", 0, 0.1481, 0], ["Ag", "2b", 0.5, 0, 0], ["Ag", "2c", 0.5, 0, 0.5], ["Ag", "4j", 0, 0.1675, 0.5]], "relaxed_in": "r²SCAN", "before_relaxation": {"source": "a calculated one from the Alexandria database", "space_group": "Cmmm", "cell": {"a": 5.252, "b": 15.964, "c": 7.624}, "sites": [["La", "4k", 0, 0, 0.2444], ["La", "8n", 0, 0.3244, 0.2281], ["Pt", "4i", 0, 0.1496, 0], ["Ag", "2b", 0.5, 0, 0], ["Ag", "2c", 0.5, 0, 0.5], ["Ag", "4j", 0, 0.1665, 0.5]]}}, "values": {"formation_energy_eV_per_atom": -0.574, "energy_above_hull_meV_per_atom": 44, "cohesive_energy_eV_per_atom": 4.44, "band_gap_eV": 0.0, "states_at_fermi_level_per_eV_per_atom": 0.85, "unenhanced_sommerfeld_coefficient_mJ_per_K2_per_mol_of_atoms": 2.0, "density_g_per_cm3": 8.65, "volume_Å3_per_atom": 26.47, "magnetic_order": "none", "formation_energy_with_spin_orbit_eV_per_atom": -0.566, "band_gap_with_spin_orbit_eV": 0.0, "states_at_fermi_level_with_spin_orbit_per_eV_per_atom": 0.85, "dimensions_of_bonding": 3, "is_polar": false, "nearest_neighbours_Å": {"La–Pt": 3.01, "La–Ag": 3.21}, "neighbours": {"La1": "2 Pt at 3.01 Å, 6 Ag (2 at 3.21, 2 at 3.25 and 2 at 3.30 Å) and 6 La (1 at 3.73, 4 at 3.83 and 1 at 3.87 Å)", "La2": "3 Pt (2 at 3.17 and 1 at 3.31 Å), 5 Ag at 3.25 to 3.48 Å and 5 La (1 at 3.47, 2 at 3.53 and 2 at 3.83 Å)", "Pt": "8 La (2 at 3.01, 4 at 3.17 and 2 at 3.31 Å) and 2 Ag at 3.53 Å", "Ag1": "8 La (4 at 3.21 and 4 at 3.30 Å) and 4 Pt at 3.53 Å", "Ag2": "8 La (4 at 3.25 and 4 at 3.48 Å) and 6 Ag (4 at 3.74 and 2 at 3.80 Å)", "Ag3": "8 La (2 at 3.25, 2 at 3.30 and 4 at 3.33 Å) and 4 Ag (2 at 3.71 and 2 at 3.74 Å)"}, "lowest_mixture_of_other_formulas": [{"formula": "La2PtAg", "space_group": "P2_1/m", "share_of_atoms": 0.667, "formation_energy_eV_per_atom": -0.792, "structure_is_by_analogy": true}, {"formula": "LaAg", "space_group": "Pnma", "share_of_atoms": 0.333, "formation_energy_eV_per_atom": -0.268, "structure_is_by_analogy": true}], "energy_above_that_mixture_meV_per_atom": 44}, "notes_on_the_results": {"notes": ["No lower state came from starting with parallel or opposed spins."]}, "run_times": {"relaxation_and_ground_state": ["The learned potential PET-MAD, first guess at the structure, which DFT may not use (12 atoms): 11 s on 4 vCPUs (AMD EPYC).", "r²SCAN single point, 12 runs (12 atoms): from 15 s (120 k-points, light settings) to 59 s (120 k-points, spin-polarised, light settings) on 4 vCPUs (AMD EPYC), summing to 6.5 min.", "r²SCAN single point, 6 runs: from 17 s (12 atoms, 320 k-points) to 29 s (24 atoms, 80 k-points, spin-polarised, light settings) on 16 vCPUs, summing to 2.4 min.", "r²SCAN relaxation (12 atoms, 144 k-points, 5 steps): 15 s on 16 vCPUs (AMD EPYC).", "r²SCAN single point with band energies (12 atoms, 144 k-points, bands at 134 k-points): 25 s on 16 vCPUs (AMD EPYC).", "r²SCAN single point with density of states (12 atoms, 72 k-points, 576-point k-mesh for the density of states): 14 s on 16 vCPUs (AMD EPYC).", "r²SCAN+SOC single point with density of states (12 atoms, 72 k-points, 576-point k-mesh for the density of states): 51 s on 16 vCPUs (AMD EPYC).", "Together these used 93 vCPU-minutes."]}}